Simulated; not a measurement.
{"formula": "CaLaCuTe2Se", "space_group": "Cmcm", "property": "band gap under pressure", "method": {"name": "r²SCAN+rVV10, from cells of slightly less and more volume with the shape and atoms relaxed, at 0 K", "program": "dft", "known_error": "In our tests of r²SCAN on nine mostly stiff crystals without moments, the gap's dE/d ln V was on average 1.0 eV from the measured one and its dE/dP 7 meV per GPa, though a soft crystal's error per GPa can be many times that."}, "notes": ["The slopes leave out spin–orbit coupling, which can change them.", "The remaining notes are on the crystal's structure and ground state.", "r²SCAN+rVV10 puts Cu's and Ag's filled d levels too high, so such a compound's gap is typically 0.6 to 1.1 eV too narrow, and can close."], "structure": {"cell": {"a": 4.265, "b": 13.949, "c": 11.228}, "sites": [["Ca", "4c", 0, 0.2677, 0.25], ["La", "4a", 0, 0, 0], ["Cu", "4c", 0, 0.5245, 0.25], ["Te", "8f", 0, 0.3461, 0.5806], ["Se", "4c", 0, 0.9223, 0.25]], "relaxed_in": "r²SCAN+rVV10", "starting_structure": "a calculated one from the Open Quantum Materials Database"}, "values": {"gap_slope_with_pressure_meV_per_GPa": -38.0, "gap_slope_with_log_volume_eV": 1.82, "least_direct_gap_slope_with_log_volume_eV": 1.0, "hydrostatic_bulk_modulus_GPa": 47.9}, "ground_state": {"method": "r²SCAN+rVV10", "program": "dft", "energy_above_hull_meV_per_atom": 106, "band_gap_eV": 0.92, "band_gap_with_spin_orbit_eV": 0.82, "magnetic_order": "none"}, "notes_on_the_results": {"notes": ["With 2% less and more volume (steps of 0.02 in ln V), and the shape and atoms relaxed, the pressure changes by +1.00 and −0.91 GPa, which is a bulk modulus of 47.9 GPa. Each 1% of volume changes a by 0.31%, b by 0.33% and c by 0.36%.", "The r²SCAN+rVV10 gap changes by −37 meV when squeezed and by +36 meV when stretched, so dE/d ln V is 1.82 eV and dE/dP is −38.0 meV per GPa.", "The least direct gap changes by −21 meV when squeezed and by +19 meV when stretched, so its dE/d ln V is 1.00 eV and its dE/dP is −20.9 meV per GPa."]}, "run_times": {"this_property": ["r²SCAN+rVV10 relaxation in a fixed cell, 6 runs (12 atoms, 108 k-points): from 10 s (1 step) to 28 s (5 steps) on 16 vCPUs, summing to 2.2 min.", "r²SCAN+rVV10 single point with band energies, 3 runs (12 atoms, bands at 55 k-points): from 15 s (24 k-points) to 23 s (80 k-points) on 16 vCPUs (Intel Xeon), summing to 55 s.", "Together these used 50 vCPU-minutes."]}}